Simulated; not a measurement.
{"series": "CH3CH2I* → CH2CH2I* + H* on Mo(110)", "what_changes": "the layer that covers the face", "about": "These values are gathered from the members' own records, and the series may have further members that aren't given here. A pair of members is compared in the methods that have both. The methods disagree on it if two put it in opposite orders, each by more than any stated margin, and it's otherwise too close to tell if one is within that margin. Signs are counted likewise. A percentage is null where the mean size is within the margin. Agreement between methods doesn't show that they're right.", "quantities": [{"quantity": "the top above the free molecule, in eV", "methods_and_checks": ["Plane-wave PAW DFT. rev-vdW-DF2 made the structures and vibrations, from starts that learned potentials proposed, and r²SCAN+rVV10, optB88-vdW and RPBE are single points on those structures. optB88-vdW is close kin to rev-vdW-DF2, so their agreement shows little. RPBE has no dispersion, so it binds large fragments too weakly, to the slab and to each other. A star marks what is adsorbed. Energies are electronic, with no zero-point energy unless they say so. PET-MAD ran with D3 dispersion. A covered cell keeps its whole layer, and no barrier to getting through that is counted. Against 15 barriers of small molecules on Ru, Rh, Ir and NiAl, derived from measurements (three are those of functionals that match molecular beams, one of them RPBE), the mean absolute error was 0.41 eV (46% of the mean size) in rev-vdW-DF2, 0.50 (55%) in r²SCAN+rVV10, 0.35 (39%) in optB88-vdW and 0.16 (18%) in RPBE. On average rev-vdW-DF2 put the 7 from the gas 0.56 eV (77%) too low, the 5 splittings on the surface 0.29 eV (31%) too low and the 3 recombinations 0.28 eV (22%) too high. In rev-vdW-DF2, 29 differences between them of over 0.2 eV (0.87 on average) were 58% off, and 86% had the right sign. So rev-vdW-DF2 missed our pass mark (0.2 eV and 25%, with differences under 50% off and 85% right in sign). RPBE met it. Trends between faces are barely tested. No measured case had a halogen, a precursor or a large ligand, or was on Mo or a silicide. That check is of clean faces. Among spectators only two values were checked, water's binding among O on Ru and CO's barrier to burning among O on Rh (with 0.44 of a layer, against the measured 0.5), and the mean absolute error was 0.18 eV (20% of the mean size) in rev-vdW-DF2, 0.33 (37%) in r²SCAN+rVV10, 0.18 (21%) in optB88-vdW and 0.27 (30%) in RPBE. These are too few for a pass."], "members": [{"member": "C6H6*, 3 in the cell, or 1.7 a nm² (C6H6 is benzene, C6H6)", "note": "The saddle's mode hardly changes the reacting C–H distance, so it's mainly another motion, such as a turn, a slide or an approach to the slab. Its own record lists doubts.", "rev-vdW-DF2": -1.3, "r²SCAN+rVV10": -1.43, "optB88-vdW": -1.33, "RPBE": -0.09}, {"member": "PhEt*, 3 in the cell, or 1.7 a nm² (PhEt is ethylbenzene, C8H10)", "note": "The saddle's mode hardly changes the reacting C–H distance, so it's mainly another motion, such as a turn, a slide or an approach to the slab. Its own record lists doubts. ", "rev-vdW-DF2": -1.03, "r²SCAN+rVV10": -1.15, "optB88-vdW": -1.06, "RPBE": 0.39}, {"member": "CH2CHCHCH2*, 2 in the cell, or 1.8 a nm²", "note": "The saddle's mode hardly changes the reacting C–H distance, so it's mainly another motion, such as a turn, a slide or an approach to the slab. Its own record lists doubts. ", "rev-vdW-DF2": -1.11, "r²SCAN+rVV10": -1.3, "optB88-vdW": -1.13, "RPBE": -0.04}, {"member": "(Cp)*, 4 in the cell, or 2.3 a nm² (Cp is cyclopentadienyl, C5H5)", "note": "The saddle's mode hardly changes the reacting C–H distance, so it's mainly another motion, such as a turn, a slide or an approach to the slab. Its own record lists doubts.", "rev-vdW-DF2": -1.18, "r²SCAN+rVV10": -1.25, "optB88-vdW": -1.25, "RPBE": 0.07}, {"member": "CH2CHCH2*, 3 in the cell, or 2.7 a nm²", "note": "The saddle's mode hardly changes the reacting C–H distance, so it's mainly another motion, such as a turn, a slide or an approach to the slab. Its own record lists doubts.", "rev-vdW-DF2": -0.73, "r²SCAN+rVV10": -0.82, "optB88-vdW": -0.82, "RPBE": 0.43}, {"member": "PF3*, 4 in the cell, or 3.6 a nm²", "note": "The saddle's mode hardly changes the reacting C–H distance, so it's mainly another motion, such as a turn, a slide or an approach to the slab. Its own record lists doubts.", "rev-vdW-DF2": -1.5, "r²SCAN+rVV10": -1.62, "optB88-vdW": -1.54, "RPBE": -0.12}, {"member": "N(CH3)2*, 5 in the cell, or 4.5 a nm²", "note": "Its own record lists doubts. ", "rev-vdW-DF2": 0.44, "r²SCAN+rVV10": 0.37, "optB88-vdW": 0.34, "RPBE": 1.83}, {"member": "Br*, 6 in the cell, or 5.3 a nm²", "note": "The saddle's mode hardly changes the reacting C–H distance, so it's mainly another motion, such as a turn, a slide or an approach to the slab. Its own record lists doubts. ", "rev-vdW-DF2": -0.57, "r²SCAN+rVV10": -0.6, "optB88-vdW": -0.63, "RPBE": 0.62}, {"member": "I*, 6 in the cell, or 5.3 a nm²", "note": "The saddle's mode hardly changes the reacting C–H distance, so it's mainly another motion, such as a turn, a slide or an approach to the slab. Its own record lists doubts.", "rev-vdW-DF2": -0.22, "r²SCAN+rVV10": -0.22, "optB88-vdW": -0.23, "RPBE": 1.19}, {"member": "Cl*, 10 in the cell, or 8.9 a nm²", "note": "Its own record lists doubts. ", "rev-vdW-DF2": 1.41, "r²SCAN+rVV10": 1.28, "optB88-vdW": 1.43, "RPBE": 2.75}, {"member": "CO*, 12 in the cell, or 10.7 a nm²", "note": "Its own record lists doubts.", "rev-vdW-DF2": 0.72, "r²SCAN+rVV10": 0.6, "optB88-vdW": 0.87, "RPBE": 3.06}, {"member": "F*, 12 in the cell, or 10.7 a nm²", "note": "Its own record lists doubts. ", "r²SCAN+rVV10": -0.18, "optB88-vdW": -0.02}, {"member": "O*, 12 in the cell, or 10.7 a nm²", "note": "Its own record lists doubts. ", "r²SCAN+rVV10": -0.13, "optB88-vdW": 0.0, "RPBE": 1.31}]}]}